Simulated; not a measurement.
{"reaction": "TiCl4 + HF → TiFCl3 + HCl", "what": "Exchange of Cl in titanium tetrachloride with HF, in the gas", "about": "Each species is calculated as one uncharged molecule in vacuum, in its lowest form found, whatever its form in a real solid, liquid or vapour. Molecules are chosen to fill series, and some have never been made.", "series": ["Exchange of Cl in MCl4 with HF, in the gas", "Exchange of X in TiX4 with HF, in the gas", "Exchange of Cl in TiCl4 with a co-reactant, in the gas"], "method": {"program": "The DFT code, in Gaussian basis sets, with all electrons and scalar relativity (X2C).", "structures": "Shapes, conformers and spins were searched with the learned potential OrbMol-v2. The lowest few of each spin were then relaxed in PBE0-D3(BJ), which also gave the harmonic vibrations. That used x2c-TZVPPall on C and H, and the energies' basis on other atoms.", "energies": "Single points on those structures, each with a search for lower electronic states, in x2c-TZVPPall (quadruple zeta from K on) with added diffuse functions, and with no counterpoise correction. Open shells are unrestricted, and so is a singlet where that lowers it. Each species has the spin that is lowest in ωB97M-V, which is the main method. ωB97M(2) is a double hybrid.", "CCSD(T)": "On restricted Hartree–Fock orbitals, in x2c-TZVPPall, plus MP2's change on going to x2c-QZVPPall with added diffuse functions. Hf to Hg instead have cc-pwCVTZ-PP and cc-pwCVQZ-PP, with core potentials. The valence is correlated, with any shells just under it, and the rest is frozen. It isn't extrapolated to a complete basis.", "thermal_terms": "An ideal gas at 1 bar, of rigid rotors with PBE0-D3(BJ)'s unscaled harmonic vibrations. The entropy of modes under about 100 cm⁻¹ is damped by Grimme's formula. Only one conformer counts, so entropies and free energies of floppy molecules are rough. All the methods share these terms, and the spin–orbit shift.", "charges_and_bond_orders": "Intrinsic charges and spin populations come from the DFT code's own form of intrinsic atomic orbitals, and bond orders are Wiberg–Mayer indices in similar orbitals.", "spin_orbit_coupling": "Only degenerate radicals' first-order lowering is counted, from their PBE0 orbitals, or for a free atom from the DFT code's built-in PBE atom."}, "check_against_measurements": "This reaction counts as unchecked, as the check had too few cases like it. On 30 measured exchange enthalpies (nearly all the mean, per ligand, of replacing all of a centre's halides, methyls or hydrides with HF or water), ωB97M-V is off by a mean of 5 kJ/mol (11%), and passes the marks that were set beforehand.", "check_of_the_search": "Of 139 random reactions that were searched again, with 2.5 times the effort and other random starts, 0 of 263 species and 2 of 32 saddles came out over 4 kJ/mol lower. The largest fall in a barrier was 41 kJ/mol (13%). The reaction enthalpies moved by a mean of 0.1 kJ/mol (0.04%). That leaves out 1 whose repeat hadn't ended.", "products_less_reactants": {"enthalpy_at_298_K_kJ_per_mol": {"ωB97M-V": -28.1, "PBE0-D3(BJ)": -19.5, "r²SCAN-D4": -26.6, "ωB97M(2)": -20.9, "CCSD(T)": -16.4}, "agreement": "The 5 values agree on its sign. They span 12 kJ/mol, or 41% of ωB97M-V's.", "its_parts_kJ_per_mol": {"ωB97M-V electronic energy": -22.8, "spin–orbit shift": 0.0, "PBE0-D3(BJ) zero-point energy": -4.4, "heating to 298 K": -0.9}, "PBE0-D3(BJ)_entropy_at_298_K_J_per_mol_K": 14, "ωB97M-V_Gibbs_energy_at_1_bar_kJ_per_mol": {"298 K": -32, "500 K": -35, "700 K": -39}, "D3(BJ)_dispersion's_part_of_PBE0's_value_kJ_per_mol": 4.6}, "barrier": {"path": "One step, in the reactant's spin, in which one molecule of the co-reactant binds to the centre, and passes a hydrogen to the leaving ligand's donor atom. No other mechanism was searched, and one may be faster. Any complex of the two reactants isn't calculated here. Where a Lewis acid meets a base such as NH3 or H2O, the barrier from their complex can be higher by 100 kJ/mol or more.", "search": "It's the lowest found in 16 tries with the learned potential OrbMol-v2, refined in PBE0-D3(BJ). It was followed downhill to both sides in PBE0-D3(BJ) too.", "check_against_measurements": "This kind of step is unchecked, as the check had no such case. A check on 9 measured activation energies (of β-hydride elimination from alkyls of B, Al and Ga, and of the decay of SiH4, Si2H6 and GeH4) missed its marks, as only 5 gave a saddle in PBE0. With ωB97M-V added for such saddles, 9 of the same cases give one, and ωB97M-V is off by a mean of 10 kJ/mol (6.3%), and most on Si2H6, whose saddle lies under its products. Its changes between like molecules are 83% off, and too few are clear for a verdict.", "from_the_separate_reactants_to_the_saddle_without_tunnelling": {"enthalpy_at_298_K_kJ_per_mol": {"ωB97M-V": 32.4, "PBE0-D3(BJ)": 28.7, "r²SCAN-D4": 16.7, "ωB97M(2)": 36.3, "CCSD(T)": 39.3}, "agreement": "The 5 values agree on its sign. They span 23 kJ/mol, or 70% of ωB97M-V's.", "its_parts_kJ_per_mol": {"ωB97M-V electronic energy": 41.6, "spin–orbit shift": 0.0, "PBE0-D3(BJ) zero-point energy": -4.1, "heating to 298 K": -5.2}, "PBE0-D3(BJ)_entropy_at_298_K_J_per_mol_K": -128, "ωB97M-V_Gibbs_energy_at_1_bar_kJ_per_mol": {"298 K": 71, "500 K": 97, "700 K": 124}, "D3(BJ)_dispersion's_part_of_PBE0's_value_kJ_per_mol": -5.5}, "saddle_in_PBE0-D3(BJ)": {"imaginary_wavenumber_cm⁻¹": 513, "breaking": [{"bond": "F–H", "length_Å": 1.179, "order": 0.33}, {"bond": "Ti–Cl", "length_Å": 2.546, "order": 0.38}], "forming": [{"bond": "Cl–H", "length_Å": 1.507, "order": 0.52}, {"bond": "Ti–F", "length_Å": 1.965, "order": 0.42}], "moving_hydrogen's_intrinsic_charge_e": 0.34, "centre's_intrinsic_charge_e": 1.28, "atoms_Å": "Ti 0.000 0.000 0.000; Cl 2.034 -0.761 -0.108; Cl 0.301 2.083 -0.481; Cl -0.417 -0.201 2.108; Cl -2.475 0.122 -0.582; F -0.516 -1.352 -1.329; H -1.608 -0.915 -1.250"}}, "rates": {"method": "Transition-state theory for this one path, with no tunnelling or recrossing, for a free precursor molecule in 100 Pa of the co-reactant. It's capped where the step or its reverse would outrun the collisions of hard spheres 5 Å across. Where the two bind by over about 90 kJ/mol, most of the precursor can be held as their complex, and reacts more slowly than this. It's the forward rate alone, in the high-pressure limit, so a small molecule at a reactor's pressure can be far slower, and a surface far faster. The rates aren't checked against measurements, and an error of 10 kJ/mol changes one 8-fold at 300 °C. The methods share their entropies, whose error can be tenfold too, and isn't in the spread.", "200 °C": {"log10_of_the_rate_per_s": {"ωB97M-V": -0.4, "PBE0-D3(BJ)": 0.0, "r²SCAN-D4": 1.4, "ωB97M(2)": -0.8, "CCSD(T)": -1.1}, "spread_across_methods_in_powers_of_ten": 2.5, "in_ωB97M-V": {"set_by": "the saddle", "ΔH_kJ_per_mol": 32, "log10_of_the_prefactor_of_exp(−ΔH/RT)_per_s": 3.1}}, "300 °C": {"log10_of_the_rate_per_s": {"ωB97M-V": 0.3, "PBE0-D3(BJ)": 0.6, "r²SCAN-D4": 1.7, "ωB97M(2)": -0.1, "CCSD(T)": -0.3}, "spread_across_methods_in_powers_of_ten": 2.1, "in_ωB97M-V": {"set_by": "the saddle", "ΔH_kJ_per_mol": 32, "log10_of_the_prefactor_of_exp(−ΔH/RT)_per_s": 3.2}}, "400 °C": {"log10_of_the_rate_per_s": {"ωB97M-V": 0.8, "PBE0-D3(BJ)": 1.1, "r²SCAN-D4": 2.0, "ωB97M(2)": 0.5, "CCSD(T)": 0.3}, "spread_across_methods_in_powers_of_ten": 1.8, "in_ωB97M-V": {"set_by": "the saddle", "ΔH_kJ_per_mol": 32, "log10_of_the_prefactor_of_exp(−ΔH/RT)_per_s": 3.3}}}, "species": [{"species": "TiCl4", "name": "titanium tetrachloride", "formula": "Cl4Ti", "spin": "singlet", "starts_relaxed": {"by the learned potential": 16, "by DFT, until clearly higher": 3}, "in_PBE0-D3(BJ)": {"bonds_to_the_centre": [{"ligand": "Cl", "count": 4, "distances_Å": {"Ti–Cl": 2.163}, "bond_order": 1.08, "relaxed_force_constant_N_per_m": 269, "ligand's_intrinsic_charge_e": -0.29}], "angles_degrees": {"Cl–Ti–Cl": [109]}, "centre's_charge_e": {"intrinsic": 1.18, "Bader": 2.06}, "dipole_moment_D": 0.0, "highest_filled_level_eV": -9.63, "orbital_gap_eV": 5.93, "zero_point_energy_kJ_per_mol": 15.2, "entropy_at_298_K_J_per_mol_K": 351, "strongest_harmonic_infrared_bands_[cm⁻¹,km/mol]": [[509, 438]], "atoms_Å": "Ti 0.000 0.000 0.000; Cl 1.561 -1.172 -0.932; Cl 0.659 2.050 0.199; Cl -0.437 -0.809 1.957; Cl -1.782 -0.070 -1.223"}}, {"species": "HF", "name": "hydrogen fluoride", "formula": "HF", "smiles": "F", "spin": "singlet"}, {"species": "TiFCl3", "name": "trichlorofluorotitanium", "formula": "Cl3FTi", "spin": "singlet", "starts_relaxed": {"by the learned potential": 16, "by DFT, until clearly higher": 3}, "in_PBE0-D3(BJ)": {"bonds_to_the_centre": [{"ligand": "F", "count": 1, "distances_Å": {"Ti–F": 1.731}, "bond_order": 0.94, "relaxed_force_constant_N_per_m": 477, "ligand's_intrinsic_charge_e": -0.41}, {"ligand": "Cl", "count": 3, "distances_Å": {"Ti–Cl": 2.167}, "bond_order": 1.07, "relaxed_force_constant_N_per_m": 269, "ligand's_intrinsic_charge_e": -0.31}], "angles_degrees": {"Cl–Ti–Cl": [110], "Cl–Ti–F": [109]}, "centre's_charge_e": {"intrinsic": 1.34, "Bader": 2.17}, "dipole_moment_D": 0.24, "highest_filled_level_eV": -9.65, "orbital_gap_eV": 6.03, "zero_point_energy_kJ_per_mol": 17.7, "entropy_at_298_K_J_per_mol_K": 352, "strongest_harmonic_infrared_bands_[cm⁻¹,km/mol]": [[140, 2], [175, 4], [419, 8], [514, 334], [785, 174]], "atoms_Å": "Ti 0.000 0.000 0.000; F 1.258 -0.958 -0.703; Cl 0.679 2.050 0.187; Cl -0.490 -0.787 1.959; Cl -1.752 -0.077 -1.273"}}, {"species": "HCl", "name": "hydrogen chloride", "formula": "HCl", "smiles": "Cl", "spin": "singlet"}], "run_times": ["search over shapes, conformers and spins, with the learned potential OrbMol-v2, 4 runs (2 to 5 atoms): 9 to 53 s each on 4 vCPUs (AMD EPYC).", "PBE0-D3(BJ) relaxations and vibrations, in the DFT code, 4 runs (2 to 5 atoms): 4 to 178 s each on 4 vCPUs (AMD EPYC).", "single points in four functionals, with PBE0's charges and bond orders, in the DFT code, 5 runs (2 to 7 atoms): 8 to 56 s each on 4 vCPUs (AMD EPYC).", "CCSD(T) in a triple-zeta basis, and MP2 in a quadruple-zeta one, in the DFT code, 2 runs (5 atoms): 20 to 25 s each on 8 vCPUs (AMD EPYC).", "CCSD(T) in a triple-zeta basis, and MP2 in a quadruple-zeta one, in the DFT code, 2 runs (2 atoms): 3 s each on 4 vCPUs (AMD EPYC).", "search for the saddle point, with the learned potential OrbMol-v2 (7 atoms): 77 s on 4 vCPUs (AMD EPYC).", "PBE0-D3(BJ) saddle search and vibrations, in the DFT code (7 atoms): 442 s on 4 vCPUs (AMD EPYC).", "CCSD(T) in a triple-zeta basis, and MP2 in a quadruple-zeta one, in the DFT code (7 atoms): 31 s on 16 vCPUs (AMD EPYC)."]}